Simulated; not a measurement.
{"formula": "Mn3In2Br8", "space_group": "C2/m", "property": "band gap", "method": {"name": "HSE06, without phonons or spin–orbit coupling", "program": "dft", "known_error": "We have no test on such magnets, and in our tests on 44 magnetic insulators of 3d metals HSE06 missed the measured gap by 0.7 eV on average."}, "notes": ["Whether the gap is direct is judged in the zone of the magnetic cell, which is twice as large as the crystal's primitive cell and folds its bands.", "Excitations within a partly filled d shell can absorb light far below this gap.", "HSE06 with spin–orbit coupling isn't set up here for magnets.", "Spin–orbit coupling, which is left out, may change this gap.", "The remaining notes are on the crystal's structure and ground state.", "r²SCAN+U+rVV10 can choose the wrong magnetic order, or give one to a crystal that really has none."], "values": {"band_gap_eV": 3.71, "gap_type": "indirect", "least_direct_gap_eV": 3.8, "band_gap_with_spin_orbit_eV": null, "sizes_of_the_largest_moments_within_atomic_spheres_μB": {"Mn": 4.55}}, "structure": {"cell": {"a": 15.837, "b": 7.842, "c": 6.859, "beta": 106.95}, "sites": [["Mn", "2a", 0, 0, 0], ["Mn", "4h", 0, 0.2591, 0.5], ["In", "4i", 0.2641, 0, 0.8361], ["Br", "4i", 0.0996, 0, 0.3981], ["Br", "4i", 0.3918, 0, 0.5569], ["Br", "8j", 0.0967, 0.24, 0.8924]], "relaxed_in": "r²SCAN+U+rVV10 (U = 1.7 eV on Mn)", "starting_structure": "a calculated one from the Alexandria database"}, "ground_state": {"method": "r²SCAN+U+rVV10", "program": "dft", "energy_above_hull_meV_per_atom": 48, "band_gap_eV": 3.14, "magnetic_order": "antiferromagnetic"}, "run_times": {"this_property": ["HSE06 single point with band energies (26 atoms, 8 k-points, bands at 9 k-points, spin-polarised): 56 s on 32 vCPUs (Intel Xeon)."]}}